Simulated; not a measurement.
{"formula": "Sr2PdAuSb2", "space_group": "P-6m2", "property": "relaxed structure and formation energy", "method": {"name": "r²SCAN+rVV10", "program": "dft"}, "notes": ["A learned potential took the relaxation's first steps, and DFT finished it. No distortion of lower symmetry was looked for, except any that an order of spins or orbitals brings, so the crystal may be unstable against one.", "The values with spin–orbit coupling rest on a further run, with no atom moved. All the others leave it out.", "The hull is built from a list of measured and predicted phases of these elements, in the same method. Most of those were relaxed by a learned potential and then loosely by DFT, which in a few left the potential's cell as it was.", "In our tests the cohesive energies of 22 transition metals missed by 0.4 eV per atom on average, and a compound carries its elements' errors in proportion.", "The states at the Fermi level are averaged over about 0.1 eV.", "A label such as Sb1 counts that element's sites, in the structure's order.", "Our list of phases has no other structure of this formula, so none was compared."], "structure": {"cell": {"a": 4.593, "c": 8.999}, "sites": [["Sr", "2g", 0, 0, 0.2426], ["Pd", "1c", "1/3", "2/3", 0], ["Au", "1f", "2/3", "1/3", 0.5], ["Sb", "1d", "1/3", "2/3", 0.5], ["Sb", "1e", "2/3", "1/3", 0]], "relaxed_in": "r²SCAN+rVV10", "before_relaxation": {"source": "a calculated one from the Open Quantum Materials Database", "space_group": "P-6m2", "cell": {"a": 4.639, "c": 9.069}, "sites": [["Sr", "2g", 0, 0, 0.2414], ["Pd", "1c", "1/3", "2/3", 0], ["Au", "1f", "2/3", "1/3", 0.5], ["Sb", "1d", "1/3", "2/3", 0.5], ["Sb", "1e", "2/3", "1/3", 0]]}}, "values": {"formation_energy_eV_per_atom": -1.005, "energy_above_hull_meV_per_atom": 0, "cohesive_energy_eV_per_atom": 3.96, "band_gap_eV": 0.0, "states_at_fermi_level_per_eV_per_atom": 0.21, "unenhanced_sommerfeld_coefficient_mJ_per_K2_per_mol_of_atoms": 0.5, "density_g_per_cm3": 7.29, "volume_Å3_per_atom": 27.4, "magnetic_order": "none", "formation_energy_with_spin_orbit_eV_per_atom": -1.005, "band_gap_with_spin_orbit_eV": 0.0, "states_at_fermi_level_with_spin_orbit_per_eV_per_atom": 0.23, "dimensions_of_bonding": 3, "is_polar": false, "nearest_neighbours_Å": {"Au–Sb": 2.65, "Pd–Sb": 2.65, "Sr–Pd": 3.43}, "neighbours": {"Sr": "3 Pd at 3.43 Å, 6 Sb (3 at 3.43 and 3 at 3.52 Å) and 3 Au at 3.52 Å", "Pd": "3 Sb at 2.65 Å and 6 Sr at 3.43 Å", "Au": "3 Sb at 2.65 Å and 6 Sr at 3.52 Å", "Sb1": "3 Au at 2.65 Å and 6 Sr at 3.52 Å", "Sb2": "3 Pd at 2.65 Å and 6 Sr at 3.43 Å"}, "lowest_mixture_of_other_formulas": [{"formula": "SrAuSb", "space_group": "P6_3/mmc", "share_of_atoms": 0.5, "formation_energy_eV_per_atom": -1.002}, {"formula": "SrPdSb", "space_group": "P-6m2", "share_of_atoms": 0.5, "formation_energy_eV_per_atom": -1.0, "structure_is_by_analogy": true}], "energy_above_that_mixture_meV_per_atom": -4}, "notes_on_the_results": {"notes": ["The formation energy is relative to fcc Sr (ferromagnetic in r²SCAN+rVV10, unlike the real metal; the moments lower that metal by about 8 meV per Sr atom), fcc Pd (ferromagnetic in r²SCAN+rVV10, unlike the real metal; the moments lower that metal by about 10 meV per Pd atom), fcc Au and rhombohedral Sb.", "No lower state came from starting with parallel spins."], "on_the_method": {"known_error": "On compounds with a large volume per atom in our tests, it missed measured formation enthalpies by 0.06 eV per atom and volumes by 1.7% on average. Its competing phases and elements may have used any of our builds. Put on one zero, their energies agreed within 0.13 meV per atom in nine of ten, but about one magnetic run in fifty ended in another state."}}, "run_times": {"relaxation_and_ground_state": ["The learned potential PET-MAD, first guess at the structure, which DFT may not use (6 atoms): 11 s on 4 vCPUs (AMD EPYC).", "r²SCAN+rVV10 single point, 5 runs (6 atoms): from 10 s (75 k-points, spin-polarised) to 20 s (726 k-points) on 4 vCPUs (AMD EPYC), summing to 70 s.", "r²SCAN+rVV10 relaxation (6 atoms, 320 k-points, 5 steps): 24 s on 4 vCPUs (AMD EPYC).", "r²SCAN+rVV10 single point with band energies (6 atoms, 405 k-points, bands at 128 k-points): 17 s on 16 vCPUs (AMD EPYC).", "r²SCAN+rVV10 single point with density of states (6 atoms, 196 k-points, 1,568-point k-mesh for the density of states): 22 s on 4 vCPUs (AMD EPYC).", "r²SCAN+rVV10+SOC single point with density of states (6 atoms, 196 k-points, 1,568-point k-mesh for the density of states): 23 s on 16 vCPUs (AMD EPYC).", "Together these used 19 vCPU-minutes."]}}